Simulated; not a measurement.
{"formula": "HgAlTeBr", "space_group": "P3m1", "property": "refractive index and optical absorption", "method": {"name": "r²SCAN+rVV10 by independent particles, moved to HSE06's gap, without excitons, local fields, phonons or spin–orbit coupling", "program": "dft", "known_error": "In our tests on 54 crystals with direct gaps over 1.2 eV, it missed the refractive index measured below the gap by 3% on average, while Abbe numbers were about a quarter too high, and absorption near the edge was often only half the measured."}, "notes": ["Local fields would lower the index and the absorption most for light polarised perpendicular to its layers. In our tests on four layered semiconductors, that index less the one within the layers was 0.2 to 0.6 too high, so a large birefringence may be half the real one, and a small one many times too small or of the wrong sign.", "The onsets share the error of HSE06's gap. In our tests on 150 semiconductors to which it gave 1 to 4 eV, HSE06 missed the measured gap by 0.3 eV on average, and was up to about 1 eV too narrow in ionic ones.", "The remaining notes are on the crystal's structure and ground state.", "The gap in r²SCAN+rVV10 is typically 20 to 30% too narrow, by our tests."], "structure": {"cell": {"a": 4.054, "c": 9.427}, "sites": [["Hg", "1a", 0, 0, 0], ["Al", "1b", "1/3", "2/3", 0.4596], ["Te", "1c", "2/3", "1/3", 0.3284], ["Br", "1b", "1/3", "2/3", 0.6984]], "relaxed_in": "r²SCAN+rVV10", "starting_structure": "a calculated one from the Alexandria database"}, "values": {"refractive_index_at_long_wavelengths": 2.37, "electronic_permittivity": 5.6, "refractive_index_at_589_nm": 2.56, "refractive_index_at_589_nm_by_polarisation": {"across c": 2.59, "along c": 2.5}, "birefringence_at_long_wavelengths": 0.052, "birefringence_at_589_nm": 0.089, "abbe_number": 8.2, "onset_of_direct_absorption_at_1_per_μm_eV": 2.9, "onset_above_band_gap_eV": 0.21, "onset_of_direct_absorption_at_10_per_μm_eV": 3.2, "direct_absorption_at_589_nm_per_μm": 0, "efficiency_of_an_ideal_solar_cell_0.5_μm_thick_by_direct_absorption_percent": 5.2}, "ground_state": {"method": "r²SCAN+rVV10", "program": "dft", "energy_above_hull_meV_per_atom": 84, "magnetic_order": "none"}, "notes_on_the_results": {"notes": ["Every transition is moved up by 0.23 eV, which makes the least direct gap 2.90 eV, as in HSE06. The band gap in HSE06 is 2.69 eV, and without phonons nothing is absorbed between the two.", "The transition across r²SCAN+rVV10's least direct gap, at M, is allowed: its Kane energy 2|p|²/m is 1.45 eV, as a mean over polarisations (0.76 across c and 2.8 along c).", "The polarisations' onsets lie close together: their spread, from where one reaches 1 per μm to where all do, is 0.02 eV.", "Up to 10 eV, the mean ε₂, smoothed by 0.1 eV, has peaks of 3.8 at 3.4 eV, 10 at 5.1 eV and 3.4 at 9.5 eV.", "Sunlight (AM1.5G) offers 4.1 mA/cm² above the band gap of 2.69 eV, of which a film 500 nm thick on a mirror, with no reflection at its front, absorbs 2.4 by direct transitions. With only the radiative loss of a perfect absorber with that gap, a film's efficiency would be 5.2%.", "The remaining notes are on the crystal's structure and ground state.", "The crystal's relaxation began in space group Cm with 4 atoms in the primitive cell, and ended within 0.03 Å of the higher symmetry of space group P3m1."]}, "run_times": {"this_property": ["HSE06 single point with band energies (4 atoms, 72 k-points, bands at 4 k-points): 27 s on 16 vCPUs (Intel Xeon).", "r²SCAN+rVV10 single point with independent-particle optics (4 atoms, 120 k-points, 60-point k-mesh for the optics, 47 bands, k·p interpolation between the k-points): 61 s on 4 vCPUs (Intel Xeon).", "r²SCAN+rVV10 single point with independent-particle optics (4 atoms, 120 k-points, 1 k-point for the optics, 11 empty bands): 32 s on 4 vCPUs (Intel Xeon).", "Together these used 13 vCPU-minutes."]}}